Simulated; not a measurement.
{"formula": "TiMoB4", "space_group": "Immm", "property": "plasma frequency and Fermi velocity", "method": {"name": "r²SCAN", "program": "The DFT code and BoltzTraP2 26.3.1", "known_error": "In our tests on 28 metals, its plasma frequencies missed the measured ones by 13% in the median and were mostly too high, most of all in the magnets Fe and FeSn, at 1.7 and 2.6 times the measured."}, "notes": ["BoltzTraP2 interpolated the bands from 645 irreducible k-points. The sums over the Fermi surface are at 300 K, without spin–orbit coupling. The plasma frequency is Drude's, unscreened. All electrons are taken to have one mean free path λ, which isn't calculated. Correlations that make electrons heavier are left out."], "structure": {"cell": {"a": 3.043, "b": 5.263, "c": 6.423}, "sites": [["Ti", "2a", 0, 0, 0], ["Mo", "2c", 0.5, 0.5, 0], ["B", "8l", 0, 0.334, 0.253]], "relaxed_in": "r²SCAN", "starting_structure": "a calculated one from the Alexandria database"}, "values": {"plasma_frequency_eV": 6.29, "rms_fermi_velocity_1e5_m_per_s": 6.59, "resistivity_times_mean_free_path_1e-16_ohm_m2": 8.46, "lowest_plasma_frequency_eV": 5.57, "highest_plasma_frequency_eV": 6.71, "resistivity_times_mean_free_path_along_best_axis_1e-16_ohm_m2": 7.24, "resistivity_times_mean_free_path_along_worst_axis_1e-16_ohm_m2": 10.6}, "ground_state": {"method": "r²SCAN", "program": "dft", "energy_above_hull_meV_per_atom": 42, "magnetic_order": "none"}, "notes_on_the_results": {"notes": ["The plasma frequency is 6.71 eV along c, 6.54 along b and 5.57 along a, with a root mean square of 6.29. On their own k-mesh, these sums have 0.30 states per eV and atom at the Fermi level.", "The resistivity times λ is 7.24 × 10⁻¹⁶ Ω m² along c, 8.19 along b and 10.6 along a, with a harmonic mean of 8.46."]}, "run_times": {"this_property": ["r²SCAN single point with band energies, 2 runs (6 atoms, 864 k-points): 7 s (bands at 244 k-points) and 11 s (bands at 320 k-points) on 4 vCPUs (AMD EPYC).", "r²SCAN single point with band energies (6 atoms, 864 k-points, bands at 645 k-points): 7 s on 16 vCPUs (AMD EPYC).", "BoltzTraP2, band interpolation and Boltzmann transport, 2 runs (6 atoms, 4 bands): 10 s (645 irreducible k-points) and 11 s (244 irreducible k-points) on 4 vCPUs (AMD EPYC).", "Together these used 4.5 vCPU-minutes."]}}